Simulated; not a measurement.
{"formula": "SnS", "space_group": "Cmc2_1", "property": "Seebeck coefficient against doping and temperature", "of": {"carriers": "electrons"}, "method": {"name": "Boltzmann equation at a constant relaxation time, on r²SCAN's bands with spin–orbit coupling and without rVV10", "program": "The DFT code and BoltzTraP2 26.3.1", "known_error": "In our only tests with gaps over 1 eV in r²SCAN, on three oxides and TiCoSb, whose gaps reach 2.2 eV, it fell short of all 14 measured coefficients, typically by a third."}, "notes": ["BoltzTraP2 interpolated the bands from 533 k-points that symmetry leaves distinct, and misses further points near the edges by about 1 meV.", "Each mass is that of one parabolic band with as many electrons and the same conductivity or Seebeck coefficient.", "The values without an axis are for grains of all orientations side by side.", "While one sign of carrier conducts, the coefficient depends on how the relaxation time changes with energy, and not on its length. The second set of values has scattering in proportion to the density of states, which in doped crystals missed measurements by more, nearly always falling short, and sometimes had the wrong sign.", "Doping only moves the Fermi level in the static crystal's bands, which is crude at 10²¹ per cm³. Phonon drag and polarons are left out, and whether the crystal can be so doped or so heated isn't calculated.", "The remaining notes are on the crystal's structure and ground state.", "A real form can lie above another if it is made at high pressure or temperature. DFT can also misrank two forms, as r²SCAN puts rutile above anatase, and hcp Co above bcc."], "caution": "Some of these results are doubtful; see the notes after them.", "values": {"net_doping_per_cm3": [1e+18, 1e+19, 1e+20, 1e+21], "seebeck_coefficient_microvolt_per_K": {"300 K": [-379, -191, -68, -42], "600 K": [-486, -293, -146, -80], "900 K": [-572, -381, -216, -111]}, "seebeck_coefficient_with_scattering_by_density_of_states_microvolt_per_K": {"300 K": [-329, -148, -21, -6], "600 K": [-415, -222, -57, -11], "900 K": [-469, -275, -98, -20]}, "seebeck_coefficient_by_axis_microvolt_per_K": {"a": {"300 K": [-381, -194, -91, -49], "600 K": [-518, -328, -194, -91], "900 K": [-628, -440, -269, -124]}, "b": {"300 K": [-378, -190, -61, -39], "600 K": [-476, -283, -127, -72], "900 K": [-553, -359, -191, -102]}, "c": {"300 K": [-380, -193, -86, -43], "600 K": [-508, -318, -181, -85], "900 K": [-605, -422, -253, -119]}}, "conductivity_over_relaxation_time_1e18_per_ohm_m_s": {"300 K": [0.1, 1.0, 9.8, 86], "600 K": [0.1, 1.0, 9.6, 83], "900 K": [0.096, 0.96, 9.3, 79]}, "conductivity_over_relaxation_time_by_axis_1e18_per_ohm_m_s": {"a": {"300 K": [0.031, 0.31, 3.3, 62], "600 K": [0.033, 0.34, 4.0, 59], "900 K": [0.04, 0.4, 4.5, 56]}, "b": {"300 K": [0.24, 2.3, 22, 130], "600 K": [0.22, 2.2, 20, 130], "900 K": [0.2, 2.0, 18, 120]}, "c": {"300 K": [0.043, 0.42, 4.4, 64], "600 K": [0.044, 0.45, 5.0, 62], "900 K": [0.05, 0.5, 5.4, 59]}}, "undoped_seebeck_coefficient_microvolt_per_K": {"600 K": -146, "900 K": -179}, "undoped_seebeck_coefficient_with_scattering_by_density_of_states_microvolt_per_K": {"600 K": -487, "900 K": -390}, "undoped_seebeck_coefficient_by_axis_microvolt_per_K": {"a": {"600 K": 234, "900 K": 61}, "b": {"600 K": -780, "900 K": -579}, "c": {"600 K": 601, "900 K": 298}}, "undoped_conductivity_over_relaxation_time_1e18_per_ohm_m_s": {"600 K": 0.00012, "900 K": 0.0085}, "undoped_conductivity_over_relaxation_time_by_axis_1e18_per_ohm_m_s": {"a": {"600 K": 5.4e-05, "900 K": 0.0046}, "b": {"600 K": 0.00018, "900 K": 0.013}, "c": {"600 K": 0.00012, "900 K": 0.0083}}, "undoped_carriers_of_each_sign_per_cm3": {"600 K": 680000000000000.0, "900 K": 5.5e+16}, "fermi_level_above_the_conduction_band_bottom_eV": {"300 K": [-0.05, 0.02, 0.18, 0.46], "600 K": [-0.15, -0.03, 0.15, 0.45], "900 K": [-0.29, -0.11, 0.11, 0.42]}, "conductivity_mass_in_electron_masses": {"300 K": [0.27, 0.27, 0.29, 0.33], "600 K": [0.28, 0.28, 0.29, 0.34], "900 K": [0.29, 0.29, 0.3, 0.36]}, "seebeck_mass_in_electron_masses": {"300 K": [0.41, 0.41, 0.5, 1.4], "600 K": [0.47, 0.48, 0.63, 1.4], "900 K": [0.63, 0.65, 0.79, 1.4]}, "highest_power_factor_over_relaxation_time_1e10_W_per_m_K2_s": {"300 K": 15, "600 K": 53, "900 K": 98}, "doping_at_that_power_factor_per_cm3": {"300 K": 1e+21, "600 K": 1e+21, "900 K": 1e+21}, "seebeck_coefficient_at_that_power_factor_microvolt_per_K": {"300 K": -42, "600 K": -80, "900 K": -111}, "with_a_coefficient_of_at_least_100_microvolt_per_K": {"highest_power_factor_over_relaxation_time_1e10_W_per_m_K2_s": {"300 K": 4.1, "600 K": 46}, "doping_at_that_power_factor_per_cm3": {"300 K": 3e+19, "600 K": 5e+20}, "seebeck_coefficient_at_that_power_factor_microvolt_per_K": {"300 K": -122, "600 K": -101}}, "gap_of_these_bands_eV": 1.1}, "structure": {"cell": {"a": 3.977, "b": 11.472, "c": 4.328}, "sites": [["Sn", "4a", 0, 0.1212, 0], ["S", "4a", 0, 0.3451, 0.103]], "relaxed_in": "r²SCAN+rVV10", "starting_structure": "a calculated one from the Alexandria database"}, "ground_state": {"method": "r²SCAN+rVV10", "program": "dft", "energy_above_hull_meV_per_atom": 7, "magnetic_order": "none"}, "notes_on_the_results": {"notes": ["The bands have a gap of 1.10 eV, against a gap of 1.12 eV without spin–orbit coupling.", "Within 0.3 eV of their bottom, the conduction bands have minima at the zone-boundary point k = (0, 1, 0) (one valley), at a point near k = (0.38, 0, 0) (2 valleys, in one spin–orbit branch, 0.17 eV higher), at a point near k = (0, 0.92, 0.3) (4 valleys, in one spin–orbit branch, 0.23 eV higher) and at a point near k = (0.38, 0, 0) (2 valleys, in one spin–orbit branch, 0.27 eV higher). Here k is in the reciprocal axes of the conventional cell. Valleys with a barrier of under 15 meV between them count as one. Where the coupling parts the spins, a valley that is named for a point may lie beside it.", "The undoped values hang on the gap, and the coefficient above all on the assumption that electrons and holes have the same relaxation time. At 600 and 900 K they hold only for a perfect crystal, since a real one's defects can outnumber so few carriers. At 600 K the coefficient can be tens of μV/K off, since the sums count no state over 18 kT from the Fermi level. At 300 K the gap is too wide for the sums to give them.", "The highest power factor is sought among the dopings of 10¹⁷ to 10²¹ per cm³ that give the coefficient the carriers' own sign, and leave the Fermi level within 0.5 eV of the gap. At 300, 600 and 900 K it is still rising at one of those limits. At 300 and 600 K its coefficient is under 100 μV/K in size, so the carriers' own conduction of heat would leave a poor thermoelectric.", "The remaining notes are on the crystal's structure and ground state.", "The crystal lies 7 meV per atom above another structure of this formula, a measured one (COD 8104281) in space group Pnma.", "At its size, the gap in r²SCAN+rVV10 is typically 20 to 40% too narrow, by our tests, and can be under half the real one."]}, "run_times": {"this_property": ["r²SCAN single point, 2 runs (4 atoms): 6 s (120 k-points) and 11 s (420 k-points) on 4 vCPUs (AMD EPYC).", "r²SCAN single point with band energies, 4 runs (4 atoms, 120 k-points): from 6 s (bands at 37 k-points) to 11 s (bands at 120 k-points) on 4 vCPUs (AMD EPYC), summing to 30 s.", "r²SCAN+SOC single point with band energies, 4 runs (4 atoms, 120 k-points): from 8 s (bands at 98 k-points) to 12 s (bands at 200 k-points) on 16 vCPUs (Intel Xeon), summing to 42 s.", "BoltzTraP2, band interpolation and Boltzmann transport (4 atoms, 10 bands, 533 irreducible k-points): 40 s on 4 vCPUs (Intel Xeon).", "BoltzTraP2, band interpolation and search for valleys (4 atoms, 10 bands, 533 irreducible k-points): 33 s on 4 vCPUs (Intel Xeon).", "Together these used 19 vCPU-minutes."]}}